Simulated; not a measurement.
{"formula": "GdOF", "space_group": "R-3m", "property": "band gap", "method": {"name": "HSE06, without phonons or spin–orbit coupling", "program": "dft"}, "notes": ["HSE06's band edges were sought on its k-mesh, at points where the ground state's bands lie at or near their edges, and where its own levels pointed to a narrower gap. So a place that symmetry doesn't fix is usually taken from those bands, and is only rough.", "HSE06 with spin–orbit coupling isn't set up here for magnets.", "Coordinates of k are in the reciprocal axes of the conventional cell.", "The remaining notes are on the crystal's structure and ground state.", "r²SCAN can choose the wrong magnetic order, or give one to a crystal that really has none."], "values": {"band_gap_eV": 6.38, "gap_type": "direct", "valence_top_at": "near k = (0.34, 0.33, 0.5)", "conduction_bottom_at": "near k = (0.34, 0.33, 0.5)", "least_direct_gap_eV": 6.38, "band_gap_with_spin_orbit_eV": null}, "structure": {"cell": {"a": 3.861, "c": 19.27}, "sites": [["Gd", "6c", 0, 0, 0.2415], ["O", "6c", 0, 0, 0.1218], ["F", "6c", 0, 0, 0.3699]], "relaxed_in": "r²SCAN", "starting_structure": "a calculated one from the Materials Project"}, "ground_state": {"method": "r²SCAN", "program": "dft", "energy_above_hull_meV_per_atom": 0, "band_gap_eV": 4.88, "magnetic_order": "antiferromagnetic"}, "notes_on_the_results": {"on_the_method": {"known_error": "In our tests on 19 crystals other than halides to which it gave over 6 eV, HSE06 missed the measured gap, mostly an edge of absorption, by 0.65 eV on average, and was usually too narrow."}}, "run_times": {"this_property": ["HSE06 single point with band energies (6 atoms, 64 k-points, bands at 3 k-points, spin-polarised): 16 s on 16 vCPUs (AMD EPYC)."]}}